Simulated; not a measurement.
{"property": "formation energy and charge levels of a defect in a 2D semiconductor or insulator", "host": "monolayer h-BN (honeycomb)", "formula": "BN", "defect": "Fe on a site of N", "symbol": "Fe_N", "series": ["Atoms on a site of N, in monolayer h-BN, with what is put in changing", "Monolayers with Fe on the site of an anion, with the host changing"], "method": "Plane-wave PAW DFT in our DFT code, on a free-standing monolayer that repeats only in its plane, with no symmetry and no vibrations. r²SCAN+rVV10 made 65 rough relaxations in a cell of 50 sites at one k-point, from different sites, remade bonds, random moves and net spins, and from the lowest neutral shapes among 120 relaxations in the learned potential PET-MAD and in another. r²SCAN+rVV10 relaxed the lowest few at each charge in the main cell of 162 sites at Γ, and HSE06, which has no dispersion here, relaxed the lowest few of those, and each charge's shape at the next. r²SCAN+rVV10 also tried HSE06's lowest. rev-vdW-DF2 relaxed only r²SCAN+rVV10's lowest, or failing that HSE06's. Each of these three functionals has its own lattice, which is held. Forces were brought under 0.025 eV/Å. The charges from −2 to +2 were tried. The screened hybrid is a single point on HSE06's structure. It is r²SCAN with a share of exact exchange that follows the sheet's calculated screening, from 18% at short range to 100% at long range. Spin–orbit coupling is only in the values that name it, which are single points with any moment along the normal. Each listed charge's lowest state in the main cell was tested by our DFT code's search for lower electronic states. A charged cell is corrected to a lone defect by our own form of the dielectric-slab correction (after Komsa and others, Phys. Rev. X 4, 031044), with r²SCAN+rVV10's static polarisabilities and the far atoms' potentials.", "lab_check_and_known_error": "This kind missed its lab check for levels, sites and ionisation energies, and passed it for the type of doping. The levels were measured by tunnelling in Mo and W dichalcogenides on substrates, while these sheets are free, and are themselves uncertain by 0.1 to 0.35 eV. With spin–orbit shifts added, HSE06's one-electron levels missed 21 measured depths by 0.30 eV on average (14% of the gap, against a mark of 10%), mostly by being shallower, and ordered 87% of clearly different pairs rightly. Its charge transition levels missed 12 by 0.29 eV (15%), the screened hybrid's by 0.27 (14%), and both ordered only 55% rightly. HSE06 had the measured type of doping in 24 of 26 cases, and the site, shape or spin in 10 of 14, some of them measured on thicker crystals, and two hosts' ionisation energies missed by 3% on average. Before doubtful measurements were set aside those were 25 of 29, 10 of 15 and, for three hosts, 6%. No formation energy was checked against a measurement. In r²SCAN+rVV10, and mostly in Mo and W dichalcogenides, a cell about twice as large moved formation energies and levels by 0.02 eV on average (under 1% of the mean energy or gap), though a shallow carrier's can move by 0.2. In that functional VASP repeated 49 formation energies to 0.02 eV on average (0.7% of their mean size), and 99 levels to under 0.01 eV (0.3% of the gap). In 59 cases from across this kind, a search with three times the starts found an HSE06 state that was over 0.1 eV lower (4% of a typical gap) at 10 of 195 charges, by up to 0.85 eV, though at none in a Mo or W dichalcogenide.", "definitions": "A defect counts as named while its guests stay near their sites and no other atom leaves its own by most of a bond. Other defects of the same atoms, such as swaps, weren't searched in full. Charge transition levels are thermodynamic, between the lowest shapes and spins found at each charge, and include the weakly screened energy of charging a sheet in vacuum. Of the band gaps, only the screened hybrid's and G₀W₀'s have that energy too, so a level just beyond another method's edge (a negative depth) can be inside a free sheet's gap. The screened hybrid's depths can be a few tenths of an eV too large, as its gap is mostly wider than G₀W₀'s and lacks spin–orbit coupling. A substrate or a dielectric would narrow the gap, and make donors and acceptors shallower. A carrier spreads over the cell if its mean weight on the outer half of the atoms is over 60% of that on all. A charge that is only such a carrier isn't counted, and a method that doesn't hold a charge has no value for its levels. A defect that is positive at mid-gap acts as a donor, and one that is negative as an acceptor, while a neutral one may still be a deep trap. There two charges are given where a level lies within 0.1 eV, and a neutral defect's spread carrier counts as given up. The screening length is 2π times the in-plane polarisability. One-electron levels are Kohn–Sham eigenvalues above that method's valence band, aligned by the far atoms with no charge correction. They're among the ten bands on either side of the last filled one, less those that spread over the cell. Without spin or spin–orbit coupling each holds two electrons. HSE06's solid reservoirs have r²SCAN+rVV10's cells, which are scaled to its own minimum unless they hold layers, chains or molecules. In a limit that is rich in one of the host's elements, the monolayer sets the other's, and no further compound is considered. A method in which the monolayer is unstable against its elements has no such limits. Heights count from the bent sheet, and nearest atoms are in Å from the defect's middle, with z along the normal. Moments are Hirshfeld's. A small v is a vacancy.", "notes": ["The bottom of this sheet's conduction band is a weakly bound state near the vacuum level, so depths from it are less sure.", "The functionals differ over magnetic metals, and HSE06 suits them least, so formation energies from metallic Fe are less sure, though the levels don't rest on that. In HSE06, r²SCAN+rVV10 and rev-vdW-DF2 that metal has 2.9, 2.6 and 2.1 μB, and a cohesion of 3.3, 4.9 and 5.0 eV an atom.", "Fe_N(+1) bends or strains the whole cell, so its energy depends on the cell's size.", "Fe_N(-1) bends or strains the whole cell, so its energy depends on the cell's size.", "At the charge -2, HSE06 didn't hold a further electron at the defect."], "host_values": {"lattice_constants_Å": {"HSE06": [2.495], "r²SCAN+rVV10": [2.499], "rev-vdW-DF2": [2.509]}, "bonds_in_HSE06_Å": {"B–N": [1.44]}, "band_gap_eV": {"HSE06": 5.67, "screened hybrid": 7.72, "r²SCAN+rVV10": 5.21, "rev-vdW-DF2": 4.36, "r²SCAN+rVV10 with spin–orbit coupling": 5.21, "G₀W₀ from r²SCAN, on HSE06's structure": 7.34}, "valence_band_from_the_vacuum_eV": {"HSE06": -6.57, "screened hybrid": -7.85, "r²SCAN+rVV10": -6.04, "rev-vdW-DF2": -5.97, "r²SCAN+rVV10 with spin–orbit coupling": -6.04}, "static_screening_length_in_r²SCAN+rVV10_Å": 8.6, "formation_energy_eV_per_formula_unit": {"HSE06": -2.67, "r²SCAN+rVV10": -2.69, "rev-vdW-DF2": -2.55}}, "formation_energy_when_neutral_eV": {"caution": "Some of these results are doubtful; see the notes after them.", "from bcc Fe and N₂ gas": {"HSE06": 8.81, "r²SCAN+rVV10": 9.04, "rev-vdW-DF2": 8.33}, "on the two limits": "They are lower bounds, since a guest's own compounds with the host's elements may form first, which can raise them by several eV.", "B-rich, with Fe from bcc Fe": {"HSE06": 6.14, "r²SCAN+rVV10": 6.35, "rev-vdW-DF2": 5.78}, "N-rich, with Fe from bcc Fe": {"HSE06": 8.81, "r²SCAN+rVV10": 9.04, "rev-vdW-DF2": 8.33}, "notes_on_the_results": {"caution": ["The defect bends or strains the whole cell, so its energies depend on the cell's size, and a substrate would change them."]}}, "charge_with_the_Fermi_level_at_mid_gap": {"HSE06": "0", "screened hybrid": "0", "r²SCAN+rVV10": "0", "rev-vdW-DF2": "0"}, "charges_stable_within_the_gap": {"HSE06": [1, 0, -1], "screened hybrid": [1, 0, -1]}, "charge_transition_levels": [{"transition": "(+2/+1)", "from_the_vacuum_eV": {"HSE06": -7.81, "screened hybrid": -7.89, "r²SCAN+rVV10": -7.93, "r²SCAN+rVV10 with spin–orbit coupling": -7.93}, "above_the_valence_band_eV": {"HSE06": -1.25, "screened hybrid": -0.04, "r²SCAN+rVV10": -1.89, "r²SCAN+rVV10 with spin–orbit coupling": -1.89}, "below_the_conduction_band_eV": {"HSE06": 6.91, "screened hybrid": 7.76, "r²SCAN+rVV10": 7.09, "r²SCAN+rVV10 with spin–orbit coupling": 7.09}}, {"transition": "(+1/0)", "from_the_vacuum_eV": {"HSE06": -4.74, "screened hybrid": -4.78, "r²SCAN+rVV10": -4.88, "rev-vdW-DF2": -5.37, "r²SCAN+rVV10 with spin–orbit coupling": -4.88}, "above_the_valence_band_eV": {"HSE06": 1.83, "screened hybrid": 3.07, "r²SCAN+rVV10": 1.16, "rev-vdW-DF2": 0.6, "r²SCAN+rVV10 with spin–orbit coupling": 1.16}, "below_the_conduction_band_eV": {"HSE06": 3.84, "screened hybrid": 4.65, "r²SCAN+rVV10": 4.04, "rev-vdW-DF2": 3.76, "r²SCAN+rVV10 with spin–orbit coupling": 4.04}}, {"transition": "(0/-1)", "from_the_vacuum_eV": {"HSE06": -1.97, "screened hybrid": -2.02, "r²SCAN+rVV10": -2.0, "rev-vdW-DF2": -2.11, "r²SCAN+rVV10 with spin–orbit coupling": -2.0}, "above_the_valence_band_eV": {"HSE06": 4.6, "screened hybrid": 5.82, "r²SCAN+rVV10": 4.04, "rev-vdW-DF2": 3.86, "r²SCAN+rVV10 with spin–orbit coupling": 4.04}, "below_the_conduction_band_eV": {"HSE06": 1.07, "screened hybrid": 1.9, "r²SCAN+rVV10": 1.16, "rev-vdW-DF2": 0.5, "r²SCAN+rVV10 with spin–orbit coupling": 1.16}}], "agreement_of_the_methods": "HSE06, r²SCAN+rVV10 and rev-vdW-DF2 agree on the sign of the formation energy from the elements, and span 0.71 eV, or 8% of the largest. HSE06, screened hybrid, r²SCAN+rVV10 and rev-vdW-DF2 agree on its charge at mid-gap. From the vacuum, the 3 functionals' (+2/+1) levels span 0.12 eV, or 2% of HSE06's gap. From the vacuum, the 4 functionals' (+1/0) levels span 0.63 eV, or 11% of HSE06's gap. From the vacuum, the 4 functionals' (0/-1) levels span 0.14 eV, or 2% of HSE06's gap.", "states": [{"charge": 2, "method": "HSE06", "net_spin_μB": 3, "structure": "One Fe lies 1.47 Å along the normal from a site of N, with 3 B at 2.11 Å. The sheet bends by 0.4 Å across the cell.", "largest_moments_μB": ["Fe 3.04"], "Bader_charges_e": ["Fe +0.48"], "one_electron_levels_in_the_gap_eV": {"HSE06": ["1.20: up, empty, 57% on Fe, 28% on B, 14% on N", "2.41 (×2): up, empty, 46% on B, 34% on Fe, 20% on N", "3.56: up, empty, 59% on B, 23% on Fe, 18% on N", "4.80 (×2): up, empty, 75% on B, 22% on N", "5.31 (×2): up, empty, 71% on B, 26% on N", "5.40: up, empty, 60% on B, 38% on N", "1.20: down, empty, 54% on Fe, 26% on B, 20% on N", "1.88 (×2): down, empty, 86% on Fe, 9% on B, 5% on N", "2.50: down, empty, 90% on Fe, 8% on B", "2.86 (×2): down, empty, 43% on B, 40% on Fe, 17% on N", "3.74: down, empty, 57% on B, 25% on Fe, 18% on N", "4.86 (×2): down, empty, 72% on B, 22% on N, 6% on Fe", "5.32: down, empty, 72% on B, 26% on N"], "r²SCAN+rVV10 with spin–orbit coupling": ["0.00: empty", "0.47: empty", "0.52: empty", "1.02: empty", "1.77: empty", "1.98: empty", "2.02: empty", "2.41: empty", "2.45: empty", "3.44: empty", "3.59: empty", "4.41 (×4): empty", "4.78 (×4): empty", "4.90: empty"]}, "charge_correction_eV": 3.7, "nearest_atoms": ["Fe 0.00 0.00 1.82", "B 1.36 0.79 0.41", "B 0.00 -1.57 0.41", "B -1.36 0.79 0.41", "N 1.25 2.17 0.32", "N -1.25 2.17 0.33", "N 1.26 -2.17 0.33", "N 2.50 -0.01 0.32", "N -2.50 -0.01 0.33", "N -1.26 -2.17 0.33", "B 2.53 -1.46 0.28", "B 0.00 2.92 0.28", "B -2.53 -1.46 0.28"]}, {"charge": 1, "method": "HSE06", "net_spin_μB": 2, "structure": "One Fe lies 1.37 Å along the normal from a site of N, with 3 B at 1.98 Å. The sheet bends by 0.6 Å across the cell.", "largest_moments_μB": ["Fe 2.31", "B -0.07", "B -0.07", "B -0.07"], "Bader_charges_e": ["Fe +0.14"], "one_electron_levels_in_the_gap_eV": {"HSE06": ["2.68: up, empty, 56% on Fe, 32% on B, 12% on N", "3.66 (×2): up, empty, 42% on B, 40% on Fe, 18% on N", "4.94: up, empty, 58% on B, 22% on Fe, 19% on N", "0.02: down, filled, 47% on Fe, 41% on N, 12% on B", "3.17: down, empty, 63% on Fe, 27% on B, 10% on N", "3.49 (×2): down, empty, 75% on Fe, 18% on B, 7% on N", "4.12 (×2): down, empty, 51% on Fe, 32% on B, 17% on N", "4.99: down, empty, 56% on B, 23% on Fe, 20% on N"], "r²SCAN+rVV10 with spin–orbit coupling": ["0.12: filled", "1.78: empty", "1.83: empty", "2.01: empty", "2.49: empty", "2.84: empty", "2.88: empty", "3.20: empty", "3.24: empty", "4.34: empty", "4.42: empty", "5.00 (×2): empty", "5.04 (×2): empty", "5.19 (×2): empty"]}, "charge_correction_eV": 0.95, "nearest_atoms": ["Fe 0.00 0.00 1.90", "B 0.00 -1.56 0.69", "B -1.35 0.78 0.69", "B 1.35 0.78 0.69", "N -1.26 2.18 0.47", "N 1.26 -2.18 0.46", "N 2.51 0.00 0.46", "N 1.26 2.18 0.46", "N -1.26 -2.18 0.47", "N -2.52 0.00 0.47", "B 2.51 -1.45 0.40", "B 0.00 2.90 0.41", "B -2.52 -1.45 0.41"], "next_states_found": [{"higher_by_eV": {"HSE06": 0.36}, "net_spin_μB": 4, "structure": "One Fe lies 1.60 Å along the normal from a site of N, with 3 B at 2.13 Å. The sheet bends by 0.2 Å across the cell."}]}, {"charge": 0, "method": "HSE06", "net_spin_μB": 1, "structure": "One Fe lies 1.40 Å along the normal from a site of N, with 3 B at 1.92 Å. The sheet bends by 0.6 Å across the cell.", "largest_moments_μB": ["Fe 1.69", "B -0.14", "B -0.14", "B -0.14"], "Bader_charges_e": ["Fe -0.09"], "one_electron_levels_in_the_gap_eV": {"HSE06": ["0.05: up, filled, 66% on N, 19% on Fe, 15% on B", "0.22: up, filled, 82% on Fe, 12% on N, 6% on B", "3.89: up, empty, 57% on Fe, 33% on B, 11% on N", "5.12: up, empty, 41% on Fe, 40% on B, 19% on N", "5.19: up, empty, 41% on B, 40% on Fe, 19% on N", "0.38: down, filled, 48% on Fe, 29% on B, 23% on N", "0.63: down, filled, 48% on Fe, 32% on B, 20% on N", "1.41: down, filled, 85% on Fe, 8% on B, 7% on N", "2.16: down, filled, 44% on Fe, 37% on B, 18% on N", "4.76: down, empty, 75% on Fe, 17% on B, 9% on N", "4.92: down, empty, 69% on Fe, 21% on B, 9% on N", "5.29: down, empty, 48% on Fe, 33% on B, 19% on N", "5.66: down, empty, 41% on B, 33% on N, 26% on Fe"], "r²SCAN+rVV10 with spin–orbit coupling": ["0.12: filled", "0.30: filled", "0.54: filled", "0.63: filled", "1.14: filled", "1.77: filled", "1.92: filled", "3.23: empty", "3.39: empty", "3.80: empty", "4.30: empty", "4.40 (×2): empty", "4.67: empty", "5.15: empty"]}, "nearest_atoms": ["Fe 0.00 -0.01 1.95", "B 0.00 -1.47 0.68", "B -1.29 0.77 0.77", "B 1.30 0.77 0.77", "N 1.25 -2.15 0.42", "N -1.25 -2.15 0.42", "N -1.25 2.18 0.44", "N 1.25 2.18 0.44", "N 2.51 0.01 0.51", "N -2.51 0.01 0.51", "B 0.00 2.90 0.36", "B 2.50 -1.43 0.41", "B -2.50 -1.43 0.41"], "next_states_found": [{"higher_by_eV": {"HSE06": 0.13}, "net_spin_μB": 3, "structure": "One Fe lies 1.50 Å along the normal from a site of N, with 3 B at 2.00 Å. The sheet bends by 0.5 Å across the cell."}]}, {"charge": -1, "method": "HSE06", "net_spin_μB": 2, "structure": "One Fe lies 1.52 Å along the normal from a site of N, with 3 B at 1.94 Å. The sheet bends by 0.5 Å across the cell.", "largest_moments_μB": ["Fe 2.48", "B -0.11", "B -0.11", "B -0.10"], "Bader_charges_e": ["Fe -0.33"], "one_electron_levels_in_the_gap_eV": {"HSE06": ["0.10: up, filled, 75% on Fe, 16% on N, 9% on B", "0.44: up, filled, 86% on N, 14% on B", "0.56: up, filled, 56% on Fe, 27% on N, 16% on B", "0.74: up, filled, 57% on Fe, 27% on N, 16% on B", "0.88: up, filled, 61% on Fe, 20% on B, 19% on N", "1.42: up, filled, 89% on Fe, 6% on N, 5% on B", "3.97: up, filled, 58% on Fe, 32% on B, 10% on N", "0.43: down, filled, 86% on N, 14% on B", "1.81: down, filled, 46% on Fe, 35% on B, 19% on N", "1.98: down, filled, 44% on Fe, 38% on B, 18% on N", "2.83: down, filled, 87% on Fe, 9% on B, 5% on N", "3.49: down, filled, 46% on B, 38% on Fe, 16% on N"], "r²SCAN+rVV10 with spin–orbit coupling": ["0.43 (×2): filled", "1.00: filled", "1.08: filled", "1.22: filled", "1.55: filled", "1.62: filled", "1.90: filled", "2.37: filled", "3.08: filled", "3.33: filled", "3.64: filled", "4.88: empty"]}, "charge_correction_eV": 0.96, "nearest_atoms": ["Fe 0.00 -0.01 2.01", "B 0.00 -1.42 0.68", "B 1.23 0.73 0.70", "B -1.24 0.73 0.71", "N 1.24 2.17 0.36", "N -1.25 -2.15 0.36", "N -1.24 2.17 0.36", "N 1.25 -2.15 0.37", "N 2.49 0.00 0.42", "N -2.49 0.00 0.42", "B 0.00 2.88 0.29", "B -2.49 -1.43 0.33", "B 2.49 -1.43 0.33"], "next_states_found": [{"higher_by_eV": {"HSE06": 0.41}, "net_spin_μB": 0, "structure": "One Fe lies 1.35 Å along the normal from a site of N, with 3 B at 1.84 Å. The sheet bends by 0.7 Å across the cell."}]}], "lowest_neutral_shapes_of_the_search": [{"method": "r²SCAN+rVV10, roughly, in the small cell", "above_the_lowest_eV": 0.0, "net_spin_μB": 1, "structure": "One Fe lies 1.36 Å along the normal from a site of N, with 3 B at 1.90 Å. The sheet bends by 0.3 Å across the cell."}, {"method": "r²SCAN+rVV10, roughly, in the small cell", "above_the_lowest_eV": 1.33, "net_spin_μB": 5, "structure": "One Fe lies 1.63 Å along the normal from a site of N, with 3 B at 2.08 (×2) and 2.11 Å. The sheet bends by 0.4 Å across the cell."}], "run_times": ["r²SCAN+rVV10 single point in our DFT code (50 atoms): 9 s on 4 vCPUs (AMD EPYC).", "r²SCAN+rVV10 rough relaxations of the search, up to eight in turn, in our DFT code, 17 runs (50 atoms): 32 to 5,630 s each on 4 vCPUs (AMD EPYC, Intel Xeon).", "relaxations with a learned potential, and not DFT (50 atoms): 8 s on one shared H100.", "relaxations with the learned potential PET-MAD, and not DFT (50 atoms): 185 s on 16 vCPUs (AMD EPYC).", "r²SCAN+rVV10 single point in our DFT code, 6 runs (162 atoms): 28 to 170 s each on 16 vCPUs (AMD EPYC, AMD EPYC 9755).", "r²SCAN+rVV10 relaxation in our DFT code, 8 runs (162 atoms): 90 to 3,878 s each on 16 vCPUs (AMD EPYC, Intel Xeon).", "HSE06 single point in our DFT code (162 atoms): 16 s on one H200.", "HSE06 relaxation in our DFT code, 11 runs (162 atoms): 19 to 128 s each on one H100.", "HSE06 search for a lower electronic state in our DFT code, 4 runs (162 atoms): 45 to 85 s each on one H100.", "r²SCAN+rVV10 search for a lower electronic state in our DFT code, 5 runs (162 atoms): 375 to 945 s each on 16 vCPUs (AMD EPYC, Intel Xeon).", "screened hybrid single point in our DFT code (162 atoms): 33 s on one H200.", "screened hybrid single point with a search for a lower electronic state in our DFT code, 4 runs (162 atoms): 93 to 205 s each on one H100.", "rev-vdW-DF2 single point in our DFT code (162 atoms): 27 s on 16 vCPUs (AMD EPYC).", "rev-vdW-DF2 relaxation with a search for a lower electronic state in our DFT code, 4 runs (162 atoms): 245 to 645 s each on 16 vCPUs (AMD EPYC, AMD EPYC 9755, Intel Xeon).", "r²SCAN+rVV10 spin–orbit single point in our DFT code (162 atoms): 14 s on one H200.", "r²SCAN+rVV10 spin–orbit single point with a search for a lower electronic state in our DFT code, 4 runs (162 atoms): 27 to 81 s each on one H100."]}